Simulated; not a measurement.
{"formula": "SnSO4", "space_group": "P2_1/c", "property": "refractive index and optical absorption", "method": {"name": "r²SCAN by independent particles, moved to HSE06's gap, without excitons, local fields, phonons or spin–orbit coupling", "program": "dft", "known_error": "In our tests on 54 crystals with direct gaps over 1.2 eV, it missed the refractive index measured below the gap by 3% on average, while Abbe numbers were about a quarter too high, and absorption near the edge was often only half the measured."}, "notes": ["Local fields would lower the index and the absorption most for light polarised perpendicular to its layers. In our tests on four layered semiconductors, that index less the one within the layers was 0.2 to 0.6 too high, so a large birefringence may be half the real one, and a small one many times too small or of the wrong sign.", "Coordinates of k are in the reciprocal axes of the conventional cell.", "The remaining notes are on the crystal's structure and ground state.", "A crystal with this formula and space group has been made, but this one began from another, predicted structure, and needn't have the same arrangement of atoms.", "The gap in r²SCAN is typically 20 to 30% too narrow, by our tests."], "structure": {"cell": {"a": 5.233, "b": 7.53, "c": 9.234, "beta": 92.73}, "sites": [["Sn", "4e", 0.2161, 0.2516, 0.1914], ["S", "4e", 0.255, 0.6875, 0.5935], ["O", "4e", 0.0397, 0.6932, 0.1312], ["O", "4e", 0.2179, 0.6281, 0.4433], ["O", "4e", 0.2588, 0.5366, 0.6992], ["O", "4e", 0.5005, 0.2151, 0.3854]], "relaxed_in": "r²SCAN", "starting_structure": "a calculated one from the Alexandria database"}, "values": {"refractive_index_at_long_wavelengths": 1.8, "electronic_permittivity": 3.23, "refractive_index_at_589_nm": 1.83, "refractive_index_at_589_nm_by_polarisation": {"along b": 1.8, "at 28° from c": 1.83, "at 31° from a": 1.86}, "birefringence_at_long_wavelengths": 0.05, "birefringence_at_589_nm": 0.055, "abbe_number": 35, "onset_of_direct_absorption_at_1_per_μm_eV": 5.64, "onset_above_band_gap_eV": 0.14, "onset_of_direct_absorption_at_10_per_μm_eV": 5.79, "direct_absorption_at_589_nm_per_μm": 0, "efficiency_of_an_ideal_solar_cell_0.5_μm_thick_by_direct_absorption_percent": 0.0}, "ground_state": {"method": "r²SCAN", "program": "dft", "energy_above_hull_meV_per_atom": 45, "magnetic_order": "none"}, "notes_on_the_results": {"notes": ["Every transition is moved up by 0.75 eV, which makes the least direct gap 5.51 eV, as in HSE06. That is also its band gap, to within 0.02 eV.", "The transition across r²SCAN's least direct gap, at a point near k = (0.5, 0.42, 0), is weak: its Kane energy 2|p|²/m is 0.05 eV, as a mean over polarisations. The first transition at that point whose mean Kane energy is 1 eV or more lies 0.27 eV higher.", "Some polarisation reaches 1 per μm at 5.62 eV, and at 5.71 eV all of them do, a spread of 0.09 eV. The first polarisation lies at 42° from c and the last along b, 90° apart.", "Up to 13 eV, the mean ε₂, smoothed by 0.1 eV, has peaks of 5.0 at 6.9 eV and 3.2 at 11.0 eV.", "The onsets share the error of HSE06's gap. In our tests on crystals other than halides to which it gave 4 to 6 eV, HSE06 missed 14 measured band gaps by 0.4 eV on average, nearly always too narrow, and 28 edges of absorption by as much, either way."]}, "run_times": {"this_property": ["HSE06 single point with band energies (24 atoms, 16 k-points, bands at 5 k-points): 20 s on 16 vCPUs (AMD EPYC).", "r²SCAN single point with independent-particle optics (24 atoms, 54 k-points, 164 bands, k·p interpolation between the k-points): 81 s on 4 vCPUs (AMD EPYC).", "r²SCAN single point with independent-particle optics (24 atoms, 54 k-points, 1 k-point for the optics, 48 empty bands): 33 s on 4 vCPUs (AMD EPYC).", "Together these used 13 vCPU-minutes."]}}